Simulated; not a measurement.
{"formula": "RhPd2Pt5", "space_group": "Fmmm", "property": "magnetic ground state among collinear orders", "method": {"name": "r²SCAN", "program": "dft", "known_error": "On metals with no moment on V to Ni or in an f shell in our tests, it told rightly whether a magnet has a net moment or is an antiferromagnet in 4 of 7, gave moments to 7 of 18 that have no magnetic order, and made weak magnets' moments several times too large. Its competing phases and elements may have used any of our builds. Put on one zero, their energies agreed within 0.13 meV per atom in nine of ten, but about one magnetic run in fifty ended in another state."}, "notes": ["The moments are spins alone, and a site's is that within a sphere whose radius is about 0.4 of its atom's shortest bond.", "A label such as Pt1 counts that element's sites, in the structure's order.", "The values with spin–orbit coupling rest on a further run, with no atom moved and the spins started along c. All the others leave it out.", "The magnetic orders were compared without spin–orbit coupling, which is strong on Rh, and can change which is lowest.", "r²SCAN can give a metal moments that are too large, or that the real one lacks, and can choose the wrong order."], "caution": "Some of these results are doubtful; see the notes after them.", "values": {"magnetic_order": "ferromagnetic", "kind_of_order_is_decided_in_this_method": true, "net_moment_μB_per_formula_unit": 4.06, "magnetisation_T": 0.39, "site_moments_μB": {"Rh": 1.24, "Pd": 0.36, "Pt1": 0.5, "Pt2": 0.44}, "spin_polarisation_at_fermi_level_percent": -20, "with_spin_orbit": {"sizes_of_spin_moments_μB": {"Rh": 0.94, "Pd": 0.23, "Pt": 0.3}, "net_spin_moment_μB_per_formula_unit": 2.81}, "without_it_on_the_same_k_points": {"sizes_of_spin_moments_μB": {"Rh": 1.22, "Pd": 0.36, "Pt": 0.44}, "net_spin_moment_μB_per_formula_unit": 4.02}, "list_of_orders": [{"order": "parallel spins", "energy_meV_per_magnetic_atom": 0}, {"order": "spins opposed in all of the Pt2–Pt2 pairs at 2.79 Å and none of the Rh–Rh pairs at 4.81 Å (1.0 μB on Rh and 0.2 μB on Pt)", "energy_meV_per_magnetic_atom": 78}, {"order": "spins opposed in all of the Rh–Rh pairs at 4.81 Å (0.2 μB on Rh and no moment on Pt)", "energy_meV_per_magnetic_atom": 111}]}, "structure": {"cell": {"a": 5.536, "b": 7.864, "c": 11.076}, "sites": [["Rh", "4a", 0, 0, 0], ["Pd", "8i", 0, 0, 0.2491], ["Pt", "4b", 0, 0, 0.5], ["Pt", "16j", 0.25, 0.25, 0.124]], "relaxed_in": "r²SCAN", "starting_structure": "a calculated one from the Alexandria database"}, "ground_state": {"method": "r²SCAN", "program": "dft", "energy_above_hull_meV_per_atom": 6}, "notes_on_the_results": {"notes": ["By their coarse meshes of k-points, the list's energies can be several meV off.", "The polarisation is averaged over about 0.1 eV, and is negative since it favours the minority spin.", "This is the lowest state found from 28 collinear starts. The list's distances and energies, per Rh, are from rougher runs with fewer k-points, on the structure relaxed from parallel spins. With the two compared states relaxed and with the full k-points, the best other state lies 76 meV per Rh higher. The list leaves out the state without moments, which lies at +112."]}}